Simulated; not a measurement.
{"formula": "GeSiF6", "space_group": "Fmmm", "property": "band gap", "method": {"name": "HSE06, without phonons or spin–orbit coupling, but for the values that name the coupling", "program": "dft"}, "notes": ["HSE06's band edges were sought on its k-mesh, at points where the ground state's bands lie at or near their edges, and where its own levels pointed to a narrower gap. So a place that symmetry doesn't fix is usually taken from those bands, and is only rough.", "Coordinates of k are in the reciprocal axes of the conventional cell."], "values": {"band_gap_eV": 5.93, "gap_type": "indirect", "valence_top_at": "near k = (0.54, 0, 1)", "conduction_bottom_at": "zone-boundary point k = (1, 0, 0)", "least_direct_gap_eV": 6.37, "least_direct_gap_at": "near k = (0.8, 0, 0)", "band_gap_with_spin_orbit_eV": 5.92}, "structure": {"cell": {"a": 6.348, "b": 7.787, "c": 10.04}, "sites": [["Ge", "4a", 0, 0, 0], ["Si", "4b", 0, 0, 0.5], ["F", "8h", 0, 0.2804, 0], ["F", "16n", 0.1901, 0, 0.3825]], "relaxed_in": "r²SCAN+rVV10", "starting_structure": "a calculated one from the Alexandria database"}, "ground_state": {"method": "r²SCAN+rVV10", "program": "dft", "energy_above_hull_meV_per_atom": 121, "band_gap_eV": 4.8, "magnetic_order": "none"}, "notes_on_the_results": {"notes": ["The gap with spin–orbit coupling is HSE06's, less the 0.01 eV that the coupling takes from the gap in r²SCAN on this structure."], "on_the_method": {"known_error": "In our tests on ten ionic halides to which it gave 4 to 6 eV, HSE06 was 1.1 to 2.6 eV narrower than the measured band gap."}}, "run_times": {"this_property": ["HSE06 single point with band energies (8 atoms, 45 k-points, bands at 7 k-points): 9 s on 16 vCPUs (AMD EPYC).", "r²SCAN single point, 2 runs (8 atoms): 5 s (72 k-points) and 10 s (288 k-points) on 4 vCPUs (AMD EPYC).", "r²SCAN single point with band energies, 3 runs (8 atoms, 72 k-points): from 6 s (bands at 15 k-points) to 13 s (bands at 99 k-points) on 4 vCPUs (AMD EPYC), summing to 27 s.", "r²SCAN+SOC single point with band energies (8 atoms, 72 k-points, with a search for the band edges over many further k-points): 8 s on 16 vCPUs (AMD EPYC).", "Together these used 7.3 vCPU-minutes.", "Of these, the runs added for a study of the band edges with spin–orbit coupling (methods run: r²SCAN, r²SCAN+SOC) used 4.9 vCPU-minutes.", "A calculation may also rest on runs that weren't added for it."]}}